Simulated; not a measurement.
{"formula": "Sb2Se3", "space_group": "Pnma", "property": "large polarons", "method": {"name": "r²SCAN+rVV10, by Fröhlich's model and Feynman's solution of it, from the band masses, the Born charges and the vibrations at Γ, with the response to a field in r²SCAN", "program": "dft", "known_error": "In our tests on six simple semiconductors and halides, the electrons' coupling lay within 20% of the value that follows from measurements in five (listed by Devreese, arXiv:cond-mat/0004497) and was half of it in CuCl (whose measured phonon we took from memory), and holes, edges of d or f bands and compounds of Pb, Bi or Po weren't tested."}, "notes": ["Spin–orbit coupling is left out. Where an edge is made of the levels of Sb or Se, other than s levels, it can change that carrier's mass severalfold, and the other values change with the mass.", "Masses are in electron masses, at the polar phonons' energy from each band edge, and α is the Fröhlich coupling. The model leaves out short-range forces, which can trap a carrier whatever its α.", "Here k is in the reciprocal vectors of the cell that is given.", "The remaining notes are on the crystal's structure and ground state.", "Without spin–orbit coupling, a narrow gap in r²SCAN+rVV10 of a compound of Sb, Te, Hg or Tl can be too wide as well as too narrow."], "caution": "Some of these results are doubtful; see the notes after them.", "structure": {"cell": {"a": 12.01, "b": 3.989, "c": 11.599}, "sites": [["Sb", "4c", 0.0302, 0.25, 0.1708], ["Sb", "4c", 0.3551, 0.25, 0.9615], ["Se", "4c", 0.053, 0.25, 0.6287], ["Se", "4c", 0.2105, 0.25, 0.306], ["Se", "4c", 0.372, 0.25, 0.5541]], "relaxed_in": "r²SCAN+rVV10", "starting_structure": "a measured one from the Crystallography Open Database"}, "values": {"electron_frohlich_coupling": 1.07, "electron_polaron_binding_meV": 18, "electron_polaron_mass_m_e": 0.5, "hole_frohlich_coupling": 1.35, "hole_polaron_binding_meV": 23, "hole_polaron_mass_m_e": 1.1, "mean_longitudinal_polar_phonon_meV": 18}, "ground_state": {"method": "r²SCAN+rVV10", "program": "dft", "energy_above_hull_meV_per_atom": 0, "magnetic_order": "none"}, "notes_on_the_results": {"notes": ["ε∞ is 15.03 and ε₀ is 72.6, and 1/ε∞ − 1/ε₀, as a mean over directions, is 0.0506. The longitudinal polar modes that screen most lie between 11 and 25 meV.", "Electrons, at a point near k = (0, 0, 0.33): the conductivity mass is 0.38, and α uses ⟨√m⟩² = 0.53. Summed over the polar modes, α is 1.07, and with a mean phonon of 17 meV the length √(ħ/2mω) is 20.5 Å. The polaron is bound by 18.4 meV, and its mass is 0.50. With the band's anisotropy, the coupling adds to the polaron's mass, to first order, as α = 1.52 would in a round band. By direction and band, the masses run from about 0.15 to 4.9 or more, so one mass stands for them only roughly. Another valley at a point near k = (0.35, 0.28, 0), 0.15 eV further from the gap, is left out.", "Holes, at a point near k = (0, 0, 0.18): the conductivity mass is 0.77, and α uses ⟨√m⟩² = 0.88. Summed over the polar modes, α is 1.35, and with a mean phonon of 17 meV the length √(ħ/2mω) is 15.9 Å. The polaron is bound by 23.4 meV, and its mass is 1.1. With the band's anisotropy, the coupling adds to the polaron's mass, to first order, as α = 2.00 would in a round band. By direction and band, the masses run from about 0.27 to 12 or more, so one mass stands for them only roughly.", "Each band within 0.12 eV of an edge is calculated out to 0.4 Å⁻¹ from it, and interpolated smoothly between the calculated directions. The conductivity mass is from the carriers' mean squared speed in those bands, by Boltzmann's weights. Their kT is set to two fifths of the phonons' energy, so that a parabolic band's current would be carried at that energy.", "For the coupling and the range of masses, a band is taken as a parabola in each direction, which understates α and the polaron's mass where it flattens further out. Where it doesn't reach the phonons' energy, the parabola is fitted where it comes nearest to that, and is rough. In the coupling, a split-off band counts by its Boltzmann factor at 300 K, or is left out if it's over 0.04 eV away and flat in some direction. A polaron's mass is the conductivity mass times the factor that Feynman's whole solution gives for the ellipsoid that best fits its band.", "The lowest vibration at Γ, at 18 cm⁻¹, is too near zero to tell whether the crystal would distort.", "With so narrow a calculated gap, ε∞ and a light band's mass can be far off, and the polarons' values with them."]}, "run_times": {"this_property": ["r²SCAN+rVV10 finite-difference Γ-point phonons with their ground state, 2 runs (20 atoms): 10 min (40 k-points) and 41 min (162 k-points) on 16 vCPUs (AMD EPYC).", "r²SCAN DFPT permittivity and Born charges with their ground state (20 atoms, 40 k-points, 960-point k-mesh for the field's response in a reduced basis): 16 min on 16 vCPUs (AMD EPYC).", "r²SCAN+rVV10 single point with band energies, 6 runs (20 atoms, 20 k-points): from 10 s (bands at 10 k-points) to 3.6 min (bands at 338 k-points) on 16 vCPUs, summing to 6.4 min.", "r²SCAN+rVV10 single point with band energies, 2 runs (20 atoms, 20 k-points, bands at 1 k-point): 27 to 29 s each on 4 vCPUs (Intel Xeon).", "Together these used 20 vCPU-hours."]}}